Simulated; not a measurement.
{"formula": "AgC2O2", "space_group": "P2_1/c", "property": "large polarons", "method": {"name": "r²SCAN+rVV10, by Fröhlich's model and Feynman's solution of it, from the band masses, the Born charges and the vibrations at Γ, with the response to a field in r²SCAN", "program": "dft", "known_error": "In our tests on six simple semiconductors and halides, the electrons' coupling lay within 20% of the value that follows from measurements in five (listed by Devreese, arXiv:cond-mat/0004497) and was half of it in CuCl (whose measured phonon we took from memory), and holes, edges of d or f bands and compounds of Pb, Bi or Po weren't tested."}, "notes": ["Masses are in electron masses, at the polar phonons' energy from each band edge, and α is the Fröhlich coupling. The model leaves out short-range forces, which can trap a carrier whatever its α.", "Here k is in the reciprocal vectors of the cell that is given.", "The remaining notes are on the crystal's structure and ground state.", "r²SCAN+rVV10 puts Cu's and Ag's filled d levels too high, so such a compound's gap is typically 0.8 to 1.5 eV too narrow, and can close."], "caution": "The crystal's structure or ground state is in some doubt; see the notes after the results.", "structure": {"cell": {"a": 3.283, "b": 6.534, "c": 11.193, "beta": 79.29}, "sites": [["Ag", "4e", 0.387, 0.0198, 0.3356], ["C", "4e", 0.0158, 0.5457, 0.5875], ["C", "4e", 0.1143, 0.1426, 0.0172], ["O", "4e", 0.0271, 0.6148, 0.6916], ["O", "4e", 0.2539, 0.1824, 0.53]], "relaxed_in": "r²SCAN+rVV10", "starting_structure": "a calculated one from the Materials Cloud three-dimensional crystals database, as copied in the data set Massive Atomic Diversity"}, "values": {"electron_frohlich_coupling": 2.42, "electron_polaron_binding_meV": 77, "electron_polaron_mass_m_e": 0.94, "hole_frohlich_coupling": 5.24, "hole_polaron_binding_meV": 172, "hole_polaron_mass_m_e": 11, "mean_longitudinal_polar_phonon_meV": 31}, "ground_state": {"method": "r²SCAN+rVV10", "program": "dft", "energy_above_hull_meV_per_atom": 432, "magnetic_order": "none"}, "notes_on_the_results": {"notes": ["ε∞ is 4.25 and ε₀ is 9.61, and 1/ε∞ − 1/ε₀, as a mean over directions, is 0.132. The longitudinal polar modes that screen most lie between 11 and 198 meV. One mean stands for them only roughly.", "Electrons, at Γ: the conductivity mass is 0.58, and α uses ⟨√m⟩² = 0.59. Summed over the polar modes, α is 2.42, and with a mean phonon of 31 meV the length √(ħ/2mω) is 14.5 Å. The polaron is bound by 77.1 meV, and its mass is 0.94.", "Holes, at a point near k = (0.29, 0, 0.25): the conductivity mass is 2.5, and α uses ⟨√m⟩² = 2.6. Summed over the polar modes, α is 5.24, and with a mean phonon of 30 meV the length √(ħ/2mω) is 6.9 Å. The polaron is bound by 172 meV, and its mass is 11.", "The remaining notes are on the crystal's structure and ground state.", "The crystal's relaxation moved far from the starting structure.", "The crystal's strongest bonds, judged by their lengths, formed layers before its relaxation, and now form a three-dimensional network.", "Another structure of this formula, one from the Materials Project in space group C2/c, lies 8 meV per atom below the crystal."]}, "run_times": {"this_property": ["r²SCAN+rVV10 finite-difference Γ-point phonons with their ground state (20 atoms, 56 k-points): 85 s on 16 vCPUs (AMD EPYC).", "r²SCAN DFPT permittivity and Born charges with their ground state (20 atoms, 56 k-points, further k-points of its own for the field's response): 47 s on 16 vCPUs (AMD EPYC).", "r²SCAN+rVV10 single point with band energies, 2 runs (20 atoms, 42 k-points): 14 s (bands at 105 k-points) and 21 s (bands at 196 k-points) on 16 vCPUs (Intel Xeon).", "Together these used 45 vCPU-minutes."]}}